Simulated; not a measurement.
{"formula": "SrMoO4", "space_group": "P2_1/c", "property": "point defect", "of": {"defect": "La on Sr's site"}, "method": {"name": "r²SCAN supercell at one k-point, searched from several starting structures in PBEsol, corrected for its size, and set against HSE06's band edges", "program": "VASP 6.6.1, with our DFT code for the band edges and the permittivity, and pydefect 0.10.1 for the correction"}, "notes": ["Charges from +1 to −3 were calculated, in a supercell of 72 atoms whose images lie 10.3 Å apart. There, at one mean-value k-point, away from Γ, VASP relaxed 24 defect structures with PBEsol, and then, with r²SCAN, the best at each charge that the defect held. A relaxation stops, often at its first step in the second functional, once it is predicted to gain under 4 meV more in the first or 8 meV in the second, and that gain is counted. One that runs out of steps may have up to 50 meV left. The size correction (after Kumagai and Oba) uses a static permittivity of 7.6 to 11.5 by axis.", "This La has its usual valence at a charge of +1, so at −2 the last electrons may be trapped on the host's atoms beside it. Only the nearest neighbours are listed, so longer bonds may be left out. In such a compound of Mo, HSE06's gap may be too wide as well as too narrow, and the levels' depths err with it. The edges' error also passes into the formation energies of charged states, and of those with a shallow or localised carrier.", "The remaining notes are on the crystal's structure and ground state.", "In a wide-gap oxide of Ti, V, Nb, Ta, Mo or W, the gap in r²SCAN is typically 0 to 15% below the measured edge of absorption, by our tests."], "caution": "Some of these results are doubtful; see the notes after them.", "structure": {"cell": {"a": 7.088, "b": 7.521, "c": 8.726, "beta": 126.66}, "sites": [["Sr", "4e", 0.1727, 0.1522, 0.2731], ["Mo", "4e", 0.3152, 0.6653, 0.1965], ["O", "4e", 0.1239, 0.6498, 0.6116], ["O", "4e", 0.1845, 0.0025, 0.7486], ["O", "4e", 0.3373, 0.6043, 0.0128], ["O", "4e", 0.392, 0.2188, 0.113]], "relaxed_in": "r²SCAN", "starting_structure": "a guess, made by putting other elements into another crystal's structure, and relaxing or resizing it with learned potentials"}, "values": {"host_band_gap_eV": 5.74, "stable_charges": [1, 0], "further_charges_may_be_stable": true, "transition_levels": [{"charges": "+1/0", "above_valence_band_eV": 4.81, "below_conduction_band_eV": 0.93}], "formation_energy_with_fermi_level_at_valence_band_top_eV": {"+1": -3.84, "0": 0.97}, "formation_energy_with_fermi_level_in_mid_gap_eV": -0.97, "growth_for_these_energies": {"favours_the_defect": "most", "chemical_potentials_from_elements_at_0_K_eV": {"La": -5.49, "Sr": -4.33}, "in_equilibrium_with": ["solid MoO₂ from the Materials Project", "solid La₂MoO₆ from the Materials Project"]}, "unpaired_electrons": {"+1": 0, "0": 1}, "capture_of_a_carrier": {"charge_before": 0, "captures": "hole", "zero_phonon_line_eV": 4.81, "relaxation_energy_eV": 1.23, "mean_phonon_energy_meV": 67, "huang_rhys_factor": 18.4, "classical_barrier_to_nonradiative_capture_eV": 2.62, "emission_peak_if_radiative_eV": 3.58, "emission_width_at_300_K_eV": 0.73}}, "ground_state": {"method": "r²SCAN", "program": "our DFT code", "energy_above_hull_meV_per_atom": 53, "magnetic_order": "none"}, "notes_on_the_results": {"notes": ["Aligned by the mean electrostatic potential, HSE06's valence-band top lies 0.71 eV below r²SCAN's, and its conduction-band bottom 0.40 eV above r²SCAN's, whose gap is 4.64 eV with the supercell's settings. Unless it is said below, a deep level stays put while those edges move, so its depth changes by that edge's shift.", "It isn't clear whether one of its orbitals shifts with a band edge from r²SCAN to HSE06, which leaves its acceptor level (between 5.36 and 5.71 eV above the valence-band top) unsettled.", "At a charge of +1, it has 8 O at 2.48 to 2.67 Å, where Sr had 8 O at 2.56 to 2.82 Å. At a charge of 0, with one unpaired electron and 79% of the atoms' spin on one Mo, it has 8 O at 2.42 to 2.68 Å, where Sr had 8 O at 2.56 to 2.82 Å. At a charge of −2, with one unpaired electron and 79% of the atoms' spin on four Mo, it has 9 O at 2.43 to 2.80 Å, where Sr had 8 O at 2.56 to 2.82 Å.", "At a charge of 0 the defect can capture a hole from the valence-band top, which frees 4.81 eV. The atoms then move, by 3.7 amu^½ Å in mass-weighted distance, and give 1.23 eV to phonons, so the emission peaks at 3.58 eV. Of that relaxation, 0.31 eV is the correction for the cell's size, mostly for the ions' polarisation beyond it. The motion and its forces are only those within the cell. By the forces that set off that motion, the phonons' mean energy is 67 meV, and so the Huang–Rhys factor is 18. That makes the band 0.67 eV wide at half its height in the cold, and 0.73 eV at 300 K. The two states' parabolas cross 2.6 eV up, which is the classical barrier to capture without light. Any error in HSE06's gap passes into these energies. Stiff modes rule the phonons' mean energy, so the Huang–Rhys factor is a lower bound. The hole is taken from its band's edge, though by this method it first traps itself in this crystal, by 0.77 eV, which would lower the zero-phonon line by as much. In our tests in GaN, this method's emission peaks were 0.15 to 0.9 eV too low.", "Where La has a partly filled d or f shell, its levels are less sure, since r²SCAN misplaces such a shell. At a charge of −1 the extra electrons spread widely from each of the search's usual starting structures that settled in PBEsol, whose conduction band lies too low. So four distorted starting structures were relaxed again at a k-point where that band lies 0.06 eV higher. None gave a settled structure with those electrons localised in the gap. A DX centre isn't ruled out.", "At a charge of −2, but for the move of the conduction-band bottom to HSE06's, electrons are bound hardly more deeply than in the perfect crystal, if at all, and may lie on the host. So that charge isn't counted. Whether a charge more negative than 0 is stable isn't known, since that turns on an energy that this method can't give.", "These numbers aren't settled, and are only for information. With the Fermi level at the valence-band top, the formation energy came out at 6.73 eV at a charge of −1, 12.00 eV at −2 and 18.08 eV at −3. Counted from the valence-band top, the runs put the level (0/−2) at 5.51 eV.", "O₂ is taken as no richer than at 1000 K and 1 bar, and all else is at 0 K. With the Fermi level less than 3.84 eV above the valence-band top its energy is below zero, so it would form until it had pushed the Fermi level back.", "The remaining notes are on the crystal's structure and ground state.", "The crystal lies 53 meV per atom above another structure of this formula, one from the Materials Project in space group I4_1/a."], "on_the_method": {"known_error": "Twenty donors' levels were 0.15 eV from measured ones on average, but the seven deeper than 0.1 eV were 0.4 off and the worst 1.4; formation energies were 0.5 eV off for Schottky and Frenkel pairs, nearly all in halides, and a like calculation of neutral oxygen vacancies was 0.8 eV off."}}, "run_times": {"this_property": ["Our DFT code, r²SCAN single point (24 atoms, 30 k-points): 12 s on 4 vCPUs (AMD EPYC).", "Our DFT code, HSE06 single point with band energies (24 atoms, 20 k-points, bands at 5 k-points): 2.6 min on 16 vCPUs (AMD EPYC).", "Our DFT code, r²SCAN single point with band energies (24 atoms, 48 k-points, bands at 4 k-points): 15 s on 4 vCPUs (AMD EPYC).", "Our DFT code, r²SCAN DFPT Γ-point phonons, permittivity and Born charges with their ground state (24 atoms, 30 k-points, further k-points of its own for the field's response): 71 s on 16 vCPUs (AMD EPYC).", "pydefect, finite-size charge corrections, 29 runs: 2 to 3 s each on 4 vCPUs, summing to 65 s.", "Its runs, timed or not, include those on the perfect crystal, and any on an element, but not those behind its hull of competing phases."]}}